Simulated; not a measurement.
{"formula": "Zr3RuO", "space_group": "Cmcm", "property": "surface energy and work function", "of": {"face": "(0 2 1)", "terminations": ["Zr, with O at 0.65 Å beneath it as cut", "Ru, with Zr at 0.22 Å beneath it as cut"]}, "method": {"name": "r²SCAN on a slab", "program": "dft", "known_error": "In our r²SCAN tests, work functions were 0.2 eV too low on average and up to 0.7 (37 faces of 16 crystals), and five elements' mean surface energies within 21% of measurement; compounds' are untested."}, "notes": ["The surface stress is rough: in our test on one face of a metal, it went from 0.8 to 1.9 N/m with the mesh and the thickness.", "The cut breaks 31.5 Zr–Zr (3.23 to 3.34 Å), 11.5 Zr–Ru (2.72 to 3.04 Å) and 8.6 Zr–O (2.32 Å) bonds per nm², for the two new faces together.", "The slab's two sides differ, so its energy and stress are their means, and any pair of numbers is in the order of the terminations.", "The slab is bare and stoichiometric. A learned potential (PET-OMat) chose its cut and starting positions, from which r²SCAN relaxed it, with its middle held. A reconstruction may have been missed, and no other thickness was tried."], "values": {"mean_surface_energy_J_per_m2": 1.99, "work_function_eV": [3.14, 3.69], "mean_tensile_surface_stress_averaged_over_directions_N_per_m": 1.1, "outer_atoms_move_out_from_slab_middle_A": [{"Zr": -0.3}, {"Ru": -0.18}]}, "structure": {"cell": {"a": 3.296, "b": 11.431, "c": 8.915}, "sites": [["Zr", "4c", 0, 0.0573, 0.25], ["Zr", "8f", 0, 0.3645, 0.0596], ["Ru", "4c", 0, 0.7464, 0.25], ["O", "4a", 0, 0, 0]], "relaxed_in": "r²SCAN", "starting_structure": "a calculated one from the Open Quantum Materials Database", "slab": {"atoms": 30, "thickness_A": 14.4, "surface_cell": {"a": 3.3, "b": 10.72, "gamma": 81.2}}}, "ground_state": {"method": "r²SCAN", "program": "dft", "energy_above_hull_meV_per_atom": 50, "magnetic_order": "none"}, "notes_on_the_results": {"notes": ["Another cut of this face gives 1.97 J/m², as the mean of its two sides.", "Another cut of this face gives 2.0 J/m²."]}, "run_times": {"this_property": ["The learned potential PET-OMat, first guess at the structure, which DFT may not use (10 atoms): 12 s on 4 vCPUs (AMD EPYC).", "The learned potential PET-OMat, screening and relaxations of candidate slabs, 3 runs (at most 112 atoms): from 48 s (1 face) to 3.2 min (13 faces) on 16 vCPUs, summing to 5.1 min.", "r²SCAN relaxation in a fixed cell, 2 runs (30 atoms, 55 k-points, cell with vacuum, 7 steps): 5.2 to 7.4 min each on 4 vCPUs (Intel Xeon).", "r²SCAN single point, 4 runs: from 91 s (10 atoms, 1,428 k-points) to 7.2 min (30 atoms, 119 k-points, cell with vacuum) on 4 vCPUs (Intel Xeon), summing to 16 min.", "r²SCAN relaxation in a fixed cell, 4 runs (cell with vacuum): from 60 s (40 atoms, 42 k-points, 7 steps) to 3.6 min (60 atoms, 24 k-points, 7 steps) on 16 vCPUs, summing to 10 min.", "r²SCAN single point, 7 runs: from 60 s (40 atoms, 90 k-points, cell with vacuum) to 3.4 min (60 atoms, 51 k-points, cell with vacuum) on 16 vCPUs, summing to 11 min.", "Together these used 9.0 vCPU-hours.", "These runs were for 6 cuts of its faces together."]}}